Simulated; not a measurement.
{"formula": "BaMn2AsN2", "space_group": "P-1", "property": "altermagnetism and spin splitting", "method": {"name": "r²SCAN", "program": "dft", "known_error": "Its classing of a given order agreed with a second analysis for all 137 antiferromagnets in our tests, so it is as sure as the calculated order and structure."}, "notes": ["These values belong to the calculated collinear order, which may well not be the real one, and another order would have others.", "The remaining notes are on the crystal's structure and ground state.", "A non-collinear magnetic order, of which none was calculated, may be lower.", "r²SCAN can give a metal moments that are too large, or that the real one lacks, and can choose the wrong order."], "caution": "The crystal's structure or ground state is in some doubt; see the notes after the results.", "structure": {"cell": {"a": 5.216, "b": 6.658, "c": 7.314, "alpha": 108.97, "beta": 94.97, "gamma": 98.5}, "sites": [["Ba", "2i", 0.2477, 0.3077, 0.1604], ["Mn", "2i", 0.0655, 0.1369, 0.6766], ["Mn", "2i", 0.4336, 0.8686, 0.3103], ["As", "2i", 0.2318, 0.7971, 0.575], ["N", "2i", 0.1618, 0.8904, 0.1594], ["N", "2i", 0.3607, 0.3142, 0.7829]], "relaxed_in": "r²SCAN", "starting_structure": "a calculated one from the Alexandria database"}, "values": {"is_altermagnet": false, "largest_spin_moment_within_a_sphere_μB": 1.93, "best_other_order_less_best_altermagnet_meV_per_magnetic_atom": -242}, "ground_state": {"method": "r²SCAN", "program": "dft", "energy_above_hull_meV_per_atom": 187, "magnetic_order": "antiferromagnetic"}, "notes_on_the_results": {"notes": ["In the calculated order, spins are parallel out to 2.59 Å, and opposed in half of the Mn1–Mn2 pairs at 2.61 Å and in all of the Mn2–Mn2 pairs at 2.72 Å. An element's sites are numbered as they come in the structure. The real crystal's pattern can be another.", "It isn't an altermagnet, since a translation takes one spin's atoms to the other's, which makes the two spins' bands the same at every k-point. Of the orders that were searched, the best altermagnet lies 242 meV per Mn higher. That compares the best order of each sort on the structure and k-points of the search's rougher runs, and so leaves out what each gains by relaxing.", "The remaining notes are on the crystal's structure and ground state.", "The crystal's relaxation began in space group P2_1/m with 12 atoms in the primitive cell, and didn't keep that symmetry.", "The ground state's bands, in r²SCAN, touch or overlap only slightly, and that functional can close a real gap."]}}